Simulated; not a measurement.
{"material": "a (110) superlattice of rutile TiO₂ and SiO₂, with 2 and 1 planes of cations in turn, stress-free", "wanted": "its permittivity, soft modes and gap, as a capacitor's dielectric", "series": ["a (110) superlattice of rutile TiO₂ and another oxide, with 2 and 1 planes of cations in turn, stress-free: that oxide changes", "a (110) superlattice of rutile TiO₂ and SiO₂, stress-free: the number of planes of each changes", "a (hkl) superlattice of rutile TiO₂ and SiO₂, with 2 and 1 planes of cations in turn, stress-free: the layers' plane changes"], "method": "Plane-wave PAW DFT in VASP 6.6.1 (a patched build, r10), at 0 K and without spin, in a neutral periodic cell, Ti₈Si₄O₂₄. It has a cutoff of 600 eV, mostly the GW potentials, a correction for Pulay stress, and 12 k-points, moved a quarter of a step off Γ. The learned potential PET-MAD searched for distortions from 34 shaken starts, and PBEsol relaxed its lowest 2 minima and went on from the lowest. Each functional relaxed the atoms and the lattice itself, and went on downhill wherever a vibration at Γ was unstable, alone or with a strain, whose stiffness was taken from the learned potential. So only distortions with this cell's period were tried. Force constants are by central differences: along all 105 directions in PBEsol, and along the soft and polar ones (18 in r²SCAN+rVV10 and 16 in the LDA) in the others, with PBEsol's between the rest. Optical permittivities and Born charges are by perturbation theory, which VASP doesn't have for meta-GGAs. So each permittivity that is labelled r²SCAN+rVV10 has that functional's structure and forces, but PBEsol's optical part and Born charges on that structure. For fields of 1 MV/cm, the atoms are relaxed at fixed strain under the field's forces on their zero-field Born charges, with the symmetry that the field leaves. Gaps are on a finer mesh through Γ. A hybrid's is for the r²SCAN+rVV10 structure, as PBEsol's gap there plus the hybrid's change from it on a coarse mesh. The dielectric-dependent hybrid is PBE0 with its share of exact exchange set to 1 over PBEsol's mean optical permittivity there.", "definitions": "Permittivities are relative and at fixed strain, for one domain with classical ions at 0 K, and have no part from moving walls, hopping defects or carriers. a, b and c are the conventional axes of the ideal rutile structure, as this cell deforms them. Where it shears them, values along a, b and c are along the three perpendicular directions that lie nearest to them. A mean is a third of the trace. A numerical range is for every force constant being 0.1 eV/Å² stiffer or softer, and a permittivity is given as over a value where a direction that carries a dipole is too flat to resolve. The permittivity between two fields is the change in electric displacement over the change in field, each applied to the relaxed cell. An axis's soft mode is the lowest transverse vibration that gives at least a tenth of the ions' permittivity along it, or else the one that gives most. Where several give about a tenth, a slight change in the forces can change which that is. A negative frequency is an imaginary one. A polar distortion is one that allows a polarisation which the ions on their ideal sites wouldn't, and may be only a dopant's off-centring. Shifts are from the nearest ideal sites, less the anions' mean shift. Their polarisation has no part from the electrons, and includes that of the atoms that move around a dopant or vacancy, which isn't ferroelectricity. Space groups hold within 0.012 Å, and coordinations are Hoppe's effective ones. A cell's framework is the bonds of the cations on Ti's sites, up to 1.3 times each one's mean length. The cell counts as its phase while it keeps most of the ideal framework's bonds, gains few others, and keeps roughly its shape, so it may be tilted, distorted, or rebuilt around a dopant.", "known_errors": ["Against measurements, where the first method is judged by marks that were set beforehand. In these checks alone, a cell with any polar distortion counts as having a 1/ε of 0, since none of the measured crystals is ferroelectric.", "1/ε of rutile, anatase, SnO₂ and GeO₂ at room temperature, in r²SCAN+rVV10, PBEsol and the LDA: 7 values are off by a mean 27%, 31% and 21%, or with signs −23%, −31% and −19% (mark 20%). That misses.", "1/ε of rutile, titanates and BaZrO₃ under 50 K, in r²SCAN+rVV10, PBEsol and the LDA: 6 values are off by a mean 32%, 49% and 31%, or with signs −27%, −49% and −2.7% (mark 20%). That misses.", "1/ε between undoped oxides or their axes, in r²SCAN+rVV10, PBEsol and the LDA: 20 changes are off by 23%, 24% and 26% of their mean size (mark 50%); the sign is right in 20, 20 and 20 of 20 (mark 80%). That passes. Scored again afterwards, with each polar cell's own permittivity: 20 changes are off by 24%, 26% and 26% of their mean size; the sign is right in 20, 19 and 20 of 20.", "SrTiO₃'s permittivity between ±1 MV/cm at room temperature, from a fit that is probably extrapolated, and which of two directions in rutile a field lowers more, in r²SCAN+rVV10, PBEsol and the LDA: 1 value is off by 39%, 54% and 17%, or with signs 39%, 54% and 17% (mark 30%); the sign is right in 1, 1 and 1 of 1 (mark 100%). That misses.", "Undoped oxides' soft modes at room temperature, in r²SCAN+rVV10, PBEsol and the LDA: 11 values are off by a mean 17%, 27% and 15%, or with signs −14%, −27% and −9% (mark 15%). That misses.", "Undoped oxides' lattice constants at room temperature, in r²SCAN+rVV10, PBEsol and the LDA: 12 values are off by a mean 0.2%, 0.3% and 1.2%, or with signs −0.2%, −0.3% and −1.2% (mark 0.5%). That passes.", "Undoped oxides' optical permittivity, which for the first method is PBEsol's on its structure, in r²SCAN+rVV10, PBEsol and the LDA: 7 values are off by a mean 15%, 16% and 15%, or with signs 15%, 16% and 15% (mark 10%). That misses.", "Undoped oxides' gaps, mostly optical ones, in HSE06, the dielectric-dependent hybrid, r²SCAN+rVV10, PBEsol and the LDA: 18 values are off by a mean 8%, 6%, 29%, 42% and 40%, or with signs −2.6%, 3.0%, −29%, −42% and −40% (mark 10%); 11 changes are off by 38%, 20%, 38%, 48% and 43% of their mean size (mark 50%); the sign is right in 10, 11, 10, 9 and 10 of 11 (mark 80%). That passes.", "No superlattice has a check against measurements.", "Undoped rutile TiO₂ is much too soft here. Its permittivity in r²SCAN+rVV10 is about 270 along a and 440 along c, against a measured 90 and 167 at room temperature, and 115 and 251 at 4 K (Samara and Peercy). So it probably turns polar too readily with strain or dopants. In PBEsol even the stress-free crystal distorts, by its vibration at (½, ½, ¼), which the real one doesn't.", "A ferroelectric cell's permittivity is that of one frozen domain. So a dopant or strain that makes it more polar can lower it here, and yet raise it at room temperature, by bringing the Curie point nearer. No such permittivity has a check against measurements.", "A finer k-mesh moved a soft mode's force constant by up to 0.1 eV/Å² in rutile, anatase and SrTiO₃, which is about 3% of a permittivity of 100, and 30% of one of 1,000. Equivalent axes can differ by as much. Four cases were repeated whole on finer meshes, which moved their gaps by under 1%.", "In the first 63 repeats in Quantum ESPRESSO, with other potentials, PBEsol's 1/ε differed by a median 3%. Soft crystals differed more: KTaO₃'s permittivity was about 330 here and 2,500 there, and BaO's 109 and 75.", "The learned potential slightly favours polar forms. Of the first 135 cells that were searched again from another seed, two ended lower, by 1 and 4 meV per formula unit. "], "static_permittivity_normal_to_the_layers": {"r²SCAN+rVV10": 34.0, "LDA": 33.2}, "principal_static_permittivities": {"r²SCAN+rVV10": [34.0, 51.0, 150], "LDA": [33.2, 59.8, 205]}, "optical_permittivity_along_a_b_c": {"LDA": [6.01, 6.01, 7.32]}, "normal to the layers": {"static_permittivity's_numerical_range": {"r²SCAN+rVV10": [33.7, 34.4], "LDA": [32.8, 33.6]}, "permittivity_between_fields_of_±1_MV_per_cm": {"r²SCAN+rVV10": 34.0, "LDA": 33.2}, "polarisation_gained_in_each_field_uC_per_cm2": {"r²SCAN+rVV10": [2.92, 2.92], "LDA": [2.85, 2.85]}, "energy_stored_in_each_field_J_per_cm3": {"r²SCAN+rVV10": [1.46, 1.46], "LDA": [1.43, 1.43]}}, "its_share_of_the_ions'_permittivity": {"r²SCAN+rVV10": [0.32, 0.32, 0.65], "LDA": [0.43, 0.43, 0.77]}, "gap_eV": {"r²SCAN+rVV10": 1.76, "LDA": 1.43, "HSE06": 2.99, "dielectric-dependent hybrid": 2.83}, "dielectric-dependent_hybrid's_share_of_exact_exchange": 0.155, "space_group": {"r²SCAN+rVV10": "Cmcm", "PBEsol": "Cmmm", "LDA": "Cmmm"}, "a_b_c_A": {"r²SCAN+rVV10": [4.497, 4.497, 2.842], "LDA": [4.449, 4.449, 2.833]}, "angles_deg": {"r²SCAN+rVV10": [90.0, 90.0, 90.7], "LDA": [90.0, 90.0, 90.2]}, "volume_per_formula_unit_A3": {"r²SCAN+rVV10": 28.74, "LDA": 28.03}, "saddles_that_it_left": {"r²SCAN+rVV10": ["Cmmm, with a vibration of 58i per cm, for a gain of 0.58 meV per formula unit"]}, "what_explains_them_in_r²SCAN+rVV10": {"by_element": {"Ti": {"shortest_bond_A": 1.897, "coordination": 5.9, "largest_shift_A": 0.07}, "Si": {"shortest_bond_A": 1.778, "coordination": 5.5, "largest_shift_A": 0.14}, "O": {"largest_shift_A": 0.15}}, "framework's_bonds": {"ideal": 72, "lost": 0, "new": 0}, "valence_edge": {"elements'_shares": {"O": 0.97}}, "conduction_edge": {"elements'_shares": {"Ti": 0.94, "O": 0.05}}}, "changes": {"from": "rutile TiO₂, stress-free", "the gap, in eV": {"r²SCAN+rVV10": -0.45, "LDA": -0.41, "HSE06": -0.41, "dielectric-dependent hybrid": -0.17, "methods_agree_on_the_sign": "yes"}}, "r²SCAN+rVV10_structure": {"cell_A": [[0.0, 0.0, 5.684], [4.523, -4.523, 0.0], [8.969, 4.446, 0.0]], "fractional_positions": {"Ti": "0.2500 0.5045 0.9922; 0.7500 0.5034 0.9922; 0.0000 0.0025 0.9951; 0.5000 0.0025 0.9951; 0.2500 0.8300 0.3412; 0.7500 0.8289 0.3412; 0.0000 0.3309 0.3383; 0.5000 0.3309 0.3383", "Si": "0.2500 0.1891 0.6667; 0.7500 0.1442 0.6667; 0.0000 0.6667 0.6667; 0.5000 0.6667 0.6667", "O": "0.0000 0.4365 0.1270; 0.2500 0.1996 0.9939; 0.2500 0.8056 0.9958; 0.5000 0.4365 0.1270; 0.7500 0.1987 0.9958; 0.7500 0.8065 0.9939; 0.2500 0.1347 0.3375; 0.7500 0.1337 0.3394; 0.0000 0.8968 0.2063; 0.0000 0.7604 0.4793; 0.2500 0.5269 0.3394; 0.5000 0.8968 0.2063; 0.5000 0.7604 0.4793; 0.7500 0.5278 0.3375; 0.0000 0.2260 0.5480; 0.0000 0.1073 0.7853; 0.2500 0.4680 0.6667; 0.5000 0.2260 0.5480; 0.5000 0.1073 0.7853; 0.7500 0.4902 0.6667; 0.2500 0.8431 0.6667; 0.7500 0.8654 0.6667; 0.0000 0.5730 0.8541; 0.5000 0.5730 0.8541"}}, "notes_on_the_results": {"doubts": ["The functionals end in different space groups, which adds to their differences."]}, "run_times": ["a search with the learned potential PET-MAD (36 atoms): 172 s on 16 vCPUs (AMD EPYC).", "PBEsol relaxation in VASP, 3 runs (36 atoms): 429 to 778 s each on 32 vCPUs (AMD EPYC, Intel Xeon).", "PBEsol forces on displaced atoms in VASP, 2 runs (36 atoms): 629 to 835 s each on 32 vCPUs (AMD EPYC, Intel Xeon).", "r²SCAN+rVV10 relaxation in VASP, 7 runs (36 atoms): 726 to 1,293 s each on 32 vCPUs (AMD EPYC, Intel Xeon).", "PBEsol permittivity and Born charges by perturbation theory in VASP, 2 runs (36 atoms): 1,277 to 1,622 s each on 32 vCPUs (AMD EPYC, Intel Xeon).", "r²SCAN+rVV10 forces on displaced atoms in VASP, 7 runs (36 atoms): 635 to 1,123 s each on 32 vCPUs (AMD EPYC, Intel Xeon).", "r²SCAN+rVV10 relaxation under constant forces in VASP (36 atoms): 819 s on 32 vCPUs (AMD EPYC).", "r²SCAN+rVV10 levels on a fine mesh in VASP (36 atoms): 231 s on 32 vCPUs (AMD EPYC).", "PBEsol relaxation under constant forces in VASP (36 atoms): 111 s on 32 vCPUs (Intel Xeon).", "PBEsol levels on a fine mesh in VASP, 2 runs (36 atoms): 171 to 209 s each on 32 vCPUs (AMD EPYC).", "LDA relaxation in VASP (36 atoms): 241 s on 32 vCPUs (AMD EPYC).", "LDA forces on displaced atoms in VASP (36 atoms): 637 s on 32 vCPUs (Intel Xeon).", "LDA permittivity and Born charges by perturbation theory in VASP (36 atoms): 1,586 s on 32 vCPUs (Intel Xeon).", "LDA relaxation under constant forces in VASP (36 atoms): 172 s on 32 vCPUs (AMD EPYC).", "LDA levels on a fine mesh in VASP (36 atoms): 113 s on 32 vCPUs (Intel Xeon).", "HSE06 single point in VASP (36 atoms): 508 s on 32 vCPUs (Intel Xeon).", "dielectric-dependent hybrid single point in VASP (36 atoms): 460 s on 32 vCPUs (AMD EPYC)."]}